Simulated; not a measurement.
{"formula": "Y4SbSe2", "space_group": "Cmcm", "property": "Bader charges", "method": {"name": "r²SCAN+rVV10, with Bader's analysis of the density", "program": "our DFT code", "known_error": "In our tests on over 100 crystals, our DFT code's and VASP's mean charges of an element differed by 0.01 e in the median, and by about 0.3 e at most, in perchlorates, where our DFT code's match a calculation with all the electrons."}, "notes": ["Sites are numbered by element in the order of the structure's list, and are given only where an element's atoms differ by 0.05 e or more.", "A Bader charge is not an oxidation state: in a salt it's usually smaller, and in an alloy it also counts how the atoms share the space.", "Our own script averages the atoms' charges, and gives any maximum of the density on a bond between two like atoms of a non-metal or metalloid to those atoms.", "Electrons between the atoms, as in an electride, count as an atom's unless the density has a maximum there.", "The values leave out spin–orbit coupling."], "structure": {"cell": {"a": 4.108, "b": 13.184, "c": 13.662}, "sites": [["Y", "4a", 0, 0, 0], ["Y", "4c", 0, 0.4352, 0.25], ["Y", "8f", 0, 0.2716, 0.6219], ["Sb", "4c", 0, 0.1053, 0.25], ["Se", "8f", 0, 0.3641, 0.0601]], "relaxed_in": "r²SCAN+rVV10", "starting_structure": "a calculated one from the Alexandria database"}, "values": {"mean_charges_e": {"Y": 1.41, "Sb": -2.09, "Se": -1.78}, "charges_of_unlike_sites_e": {"Y1": 1.58, "Y2": 1.44, "Y3": 1.31}, "mean_basin_volumes_Å3": {"Y": 19.4, "Sb": 44.3, "Se": 31.6}}, "ground_state": {"method": "r²SCAN+rVV10", "program": "our DFT code", "energy_above_hull_meV_per_atom": 30, "magnetic_order": "none"}, "run_times": {"this_property": ["Our DFT code, r²SCAN+rVV10 single point with Bader charges (14 atoms, 240 k-points): 29 s on 16 vCPUs (Intel Xeon)."]}}